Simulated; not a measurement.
{"formula": "ZrNb2Ru3", "space_group": "Cmmm", "property": "Bader charges", "method": {"name": "r²SCAN, with Bader's analysis of the density", "program": "our DFT code", "known_error": "In our tests on over 100 crystals, our DFT code's and VASP's mean charges of an element differed by 0.01 e in the median, and by about 0.3 e at most, in perchlorates, where our DFT code's match a calculation with all the electrons."}, "notes": ["Sites are numbered by element in the order of the structure's list, and are given only where an element's atoms differ by 0.05 e or more.", "A Bader charge is not an oxidation state: in a salt it's usually smaller, and in an alloy it also counts how the atoms share the space.", "Our own script averages the atoms' charges, and gives any maximum of the density on a bond between two like atoms of a non-metal or metalloid to those atoms.", "Electrons between the atoms, as in an electride, count as an atom's unless the density has a maximum there."], "caution": "The crystal's structure or ground state is in some doubt; see the notes after the results.", "values": {"mean_charges_e": {"Zr": 1.56, "Nb": 1.11, "Ru": -1.26}, "charges_of_unlike_sites_e": {"Ru1": -1.3, "Ru2": -1.24}, "mean_basin_volumes_Å3": {"Zr": 12.4, "Nb": 13.7, "Ru": 19.2}}, "structure": {"cell": {"a": 4.513, "b": 13.569, "c": 3.188}, "sites": [["Zr", "2a", 0, 0, 0], ["Nb", "4i", 0, 0.3295, 0], ["Ru", "2c", 0.5, 0, 0.5], ["Ru", "4j", 0, 0.1676, 0.5]], "relaxed_in": "r²SCAN", "starting_structure": "a calculated one from the Alexandria database"}, "ground_state": {"method": "r²SCAN", "program": "our DFT code", "energy_above_hull_meV_per_atom": 74, "magnetic_order": "ferromagnetic"}, "notes_on_the_results": {"notes": ["The remaining notes are on the crystal's structure and ground state.", "DFT often gives a metal weak moments that the real one lacks, so this one's may not be real.", "The ground state leaves out spin–orbit coupling, which is strong on Ru, and can change or remove the moments, and with them the order and any gap."]}, "run_times": {"this_property": ["Our DFT code, r²SCAN single point with Bader charges (6 atoms, 960 k-points, spin-polarised): 2.8 min on 4 vCPUs (Intel Xeon)."]}}